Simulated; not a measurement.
{"formula": "Mn6OF11", "space_group": "Cm", "property": "effective masses", "method": {"name": "r²SCAN+U without spin–orbit coupling or phonons, as the bare bands' conductivity masses, averaged over each edge's carriers at 300 K", "program": "The DFT code and BoltzTraP2 26.3.1"}, "notes": ["A carrier's mass is the harmonic mean over directions.", "The distance to the next band is the least at one k-point, among the states within 0.1 eV of the edge.", "A density-of-states mass is that of one band with both spins which would hold as many carriers.", "The moments are held in their order, which a real crystal may have lost at 300 K. Another order, even of nearly the same energy, can halve or double a heavy mass.", "The calculated cell is nearly 3 copies of a smaller one. That folds the bands, so the next band can be the same one, brought from another wavevector.", "These masses can depend strongly on the U, and with the same U two codes differed by a quarter in one of our tests. Real carriers in such a crystal may hop as small polarons, which are left out.", "The remaining notes are on the crystal's structure and ground state.", "In our tests on five chlorides and bromides, the gap in r²SCAN with a U was up to 1.5 eV too narrow. We have tested no fluoride, whose gap may be several eV too narrow.", "r²SCAN+U can choose the wrong magnetic order, or give one to a crystal that really has none."], "caution": "Some of these results are doubtful; see the notes after them.", "structure": {"cell": {"a": 9.39, "b": 6.897, "c": 7.513, "beta": 109.56}, "sites": [["Mn", "2a", 0, 0, 0], ["Mn", "2a", 0.0031, 0, 0.469], ["Mn", "2a", 0.3152, 0, 0.323], ["Mn", "2a", 0.3309, 0, 0.8152], ["Mn", "2a", 0.6614, 0, 0.1443], ["Mn", "2a", 0.669, 0, 0.6349], ["O", "2a", 0.0909, 0, 0.288], ["F", "2a", 0.2311, 0, 0.0215], ["F", "2a", 0.438, 0, 0.6157], ["F", "2a", 0.5509, 0, 0.3421], ["F", "2a", 0.7628, 0, 0.9338], ["F", "2a", 0.908, 0, 0.6724], ["F", "4b", 0.1621, 0.1929, 0.6383], ["F", "4b", 0.3328, 0.3098, 0.3214], ["F", "4b", 0.498, 0.1979, 0.9751]], "relaxed_in": "r²SCAN+U (U = 1.7 eV on Mn)", "starting_structure": "a calculated one from the Alexandria database"}, "values": {"electron_mass_mₑ": 2.5, "electron_masses_by_direction_mₑ": {"at 4° from [10−1]": 1.4, "at 9° from [101]": 4.0, "along b": 4.9}, "electron_density_of_states_mass_mₑ": 1.8, "effective_density_of_conduction_states_at_300_K_per_cm3": 6.1e+19, "distance_to_the_next_conduction_band_of_its_spin_eV": 3.78, "distance_to_the_conduction_bottom_of_the_other_spin_eV": 2.56, "hole_mass_mₑ": 5.3, "hole_masses_by_direction_mₑ": {"at 10° from [101]": 3.5, "along b": 6.7, "at 3° from [10−1]": 8.1}, "hole_density_of_states_mass_mₑ": 4.6, "effective_density_of_valence_states_at_300_K_per_cm3": 2.5e+20, "distance_to_the_next_valence_band_of_its_spin_eV": 0.59, "distance_to_the_valence_top_of_the_other_spin_eV": 0.73}, "ground_state": {"method": "r²SCAN+U", "program": "dft", "energy_above_hull_meV_per_atom": 28, "magnetic_order": "ferrimagnetic"}, "notes_on_the_results": {"notes": ["The gap of these bands, 0.60 eV, is well under HSE06's, 1.77, but HSE06 can overstate the gaps of such compounds, so either may be the nearer.", "The real crystal may be a metal, without these band edges.", "The remaining notes are on the crystal's structure and ground state.", "Another structure of this formula, one from the Materials Project in space group P-1, lies 17 meV per atom below the crystal."], "on_the_method": {"known_error": "We have no test on magnets or on bands as narrow as its holes', whose masses depend strongly on the functional and the U, and whose real carriers often hop as small polarons."}}, "run_times": {"this_property": ["r²SCAN+U single point with band energies, 6 runs (18 atoms, 192 k-points, spin-polarised): from 18 s (bands at 1 k-point) to 88 s (bands at 320 k-points) on 16 vCPUs (AMD EPYC), summing to 5.5 min.", "BoltzTraP2, band interpolation and Boltzmann transport (18 atoms, 2 bands, 389 irreducible k-points): 6 s on 4 vCPUs (AMD EPYC).", "Together these used 88 vCPU-minutes."]}}